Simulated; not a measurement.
{"formula": "CaMg3Zn4", "space_group": "Pmma", "property": "relaxed structure and formation energy", "method": {"name": "r²SCAN", "program": "dft", "known_error": "On alloys and other crystals with few anions or none in our tests, it missed measured formation enthalpies by 0.05 eV per atom and volumes by 1.5% on average. Its competing phases and elements may have used any of our builds. Put on one zero, their energies agreed within 0.13 meV per atom in nine of ten, but about one magnetic run in fifty ended in another state."}, "notes": ["A learned potential took the relaxation's first steps, and DFT finished it. No distortion of lower symmetry was looked for, except any that an order of spins or orbitals brings, so the crystal may be unstable against one.", "The hull is built from a list of measured and predicted phases of these elements, in the same method. Most of those were relaxed by a learned potential and then loosely by DFT, which in a few left the potential's cell as it was.", "The states at the Fermi level are averaged over about 0.1 eV.", "A label such as Mg1 counts that element's sites, in the structure's order.", "The formation energy is relative to fcc Ca, hcp Mg and hcp Zn.", "Our list of phases has no other structure of this formula, so none was compared."], "values": {"formation_energy_eV_per_atom": -0.106, "energy_above_hull_meV_per_atom": 89, "cohesive_energy_eV_per_atom": 1.74, "band_gap_eV": 0.0, "states_at_fermi_level_per_eV_per_atom": 0.41, "unenhanced_sommerfeld_coefficient_mJ_per_K2_per_mol_of_atoms": 0.98, "density_g_per_cm3": 3.99, "volume_Å3_per_atom": 19.47, "magnetic_order": "none", "dimensions_of_bonding": 3, "is_polar": false, "nearest_neighbours_Å": {"Mg–Zn": 2.74, "Zn–Zn": 2.74, "Ca–Zn": 3.13}, "neighbours": {"Ca": "8 Zn (4 at 3.13 and 4 at 3.16 Å) and 6 Mg (2 at 3.31, 2 at 3.33 and 2 at 3.54 Å)", "Mg1": "8 Zn (4 at 2.80 and 4 at 2.89 Å), 2 Mg at 2.92 Å and 2 Ca at 3.33 Å [cuboctahedron]", "Mg2": "6 Zn (2 at 2.74 and 4 at 3.01 Å), 4 Ca (2 at 3.31 and 2 at 3.54 Å) and 2 Mg at 3.38 Å", "Mg3": "8 Zn (4 at 2.82, 2 at 2.85 and 2 at 2.88 Å) and 4 Mg (2 at 2.92 and 2 at 3.38 Å) [anticuboctahedron]", "Zn1": "6 Mg (2 at 2.82, 2 at 2.89 and 2 at 3.01 Å), 3 Zn (1 at 2.84 and 2 at 2.91 Å) and 2 Ca at 3.16 Å", "Zn2": "3 Zn (1 at 2.74 and 2 at 2.91 Å), 5 Mg at 2.74 to 2.88 Å and 2 Ca at 3.13 Å"}, "lowest_mixture_of_other_formulas": [{"formula": "CaMgZn5", "space_group": "Pnma", "share_of_atoms": 0.656, "formation_energy_eV_per_atom": -0.263, "structure_is_from": "Alexandria"}, {"formula": "Mg", "share_of_atoms": 0.219}, {"formula": "CaMg2Zn", "space_group": "Cmcm", "share_of_atoms": 0.125, "formation_energy_eV_per_atom": -0.175, "structure_is_from": "OQMD"}], "energy_above_that_mixture_meV_per_atom": 89}, "structure": {"cell": {"a": 9.289, "b": 6.658, "c": 5.037}, "sites": [["Ca", "2a", 0, 0, 0], ["Mg", "2b", 0, 0.5, 0], ["Mg", "2e", 0.25, 0, 0.4684], ["Mg", "2f", 0.25, 0.5, 0.3521], ["Zn", "4h", 0, 0.2864, 0.5], ["Zn", "4k", 0.25, 0.2944, 0.8488]], "relaxed_in": "r²SCAN", "before_relaxation": {"source": "a calculated one from the Alexandria database", "space_group": "Pmma", "cell": {"a": 9.548, "b": 6.646, "c": 5.032}, "sites": [["Ca", "2a", 0, 0, 0], ["Mg", "2b", 0, 0.5, 0], ["Mg", "2e", 0.25, 0, 0.4602], ["Mg", "2f", 0.25, 0.5, 0.3703], ["Zn", "4h", 0, 0.2791, 0.5], ["Zn", "4k", 0.25, 0.286, 0.8699]]}}, "notes_on_the_results": {"notes": ["No lower state came from starting with parallel spins."]}, "run_times": {"relaxation_and_ground_state": ["The learned potential PET-MAD, first guess at the structure, which DFT may not use (16 atoms): 11 s on 4 vCPUs (Intel Xeon).", "r²SCAN single point, 2 runs (16 atoms): 21 s (108 k-points, light settings) and 46 s (36 k-points, spin-polarised) on 4 vCPUs (Intel Xeon).", "r²SCAN single point, 3 runs (16 atoms): from 8 s (280 k-points) to 18 s (108 k-points, spin-polarised, light settings) on 16 vCPUs, summing to 37 s.", "r²SCAN relaxation (16 atoms, 120 k-points, 8 steps): 12 s on 16 vCPUs (AMD EPYC).", "r²SCAN single point with band energies (16 atoms, 144 k-points, bands at 150 k-points): 26 s on 16 vCPUs (Intel Xeon).", "Together these used 25 vCPU-minutes."]}}